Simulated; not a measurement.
{"series": "A molecule breaks one of a surface atom's bonds (the etchant: HF; the surface: 4H-SiC(0001), with one OH on each top Si atom; the site: 1; the bond: to *C (a back bond); the atom's end groups: (OH); the atom's bonds to the solid: 3)", "what_changes": "the proton's relay", "about": "These values are gathered from the members' own records, and the series may have further members that aren't given here. A pair of members is compared in the methods that have both. The methods disagree on it if two put it in opposite orders, each by more than any stated margin, and it's otherwise too close to tell if one is within that margin. Signs are counted likewise. A percentage is null where the mean size is within the margin. Agreement between methods doesn't show that they're right.", "quantities": [{"quantity": "the barrier from the lowest earlier minimum on the surface to the saddle, in eV"}, {"quantity": "the largest rise on the whole way from the reactants to the products, any desorption included, in eV"}, {"quantity": "the saddle's energy from the gas, in eV"}, {"quantity": "the adsorption energy, in eV", "methods_and_checks": [{"for": ["HF"], "about": "Plane-wave PAW DFT on slabs in VASP 6.6.1, with no zero-point terms. A learned potential proposed the structures, r²SCAN+rVV10 converged them, and any other method is a single point on those. Where 17 saddles from the same search were set against experiments, mostly for small molecules on silicon and metals, r²SCAN+rVV10's energy from the gas was off by 0.38 eV on average (70% of their mean size), and too low in 16. Against seven measured activation energies of eliminations from silanes, halodisilanes and germanes in the gas, r²SCAN+rVV10 with zero-point terms was off by 0.18 eV on average (8%), and missed our mark on the changes between like reactions (0.28 eV off, or about 100% of their mean size). On those molecules ωB97M-V (7%) and CCSD(T) (5%) met our marks. The highest step of one atom's removal didn't predict the measured activation energies of eight whole etches of Si and SiO₂, and missed our mark. Three of those, all by halogens or their atoms, had a stage for which no path to a stable product was found, and the other five were off by 0.8 eV on average (about 80%). These checks, and any counts of repeated searches, are from calculations in our DFT code, another code. The quickest 26 of 28 steps that were searched afresh in both codes had the same sort of outcome, though in one a search found only a part of the path. Their r²SCAN+rVV10 barriers and other energies differed by a mean 0.018 eV (under 2%), and by at most 0.05 eV but for two reaction energies (0.13 and 0.28 eV), whose searches probably found different products. The other 2 weren't compared. RPBE has no dispersion term, so can put a state that dispersion binds, as it does a large adsorbed molecule, far too high. The methods' agreement is therefore also counted without it. A value “on a cluster” is a hybrid's on the slab, corrected to the named method on a cluster that is cut from it, and so isn't independent of that hybrid's."}, {"for": ["H₂O", "none"], "about": "Plane-wave PAW DFT on slabs in VASP 6.6.1, with no zero-point terms. A learned potential proposed the structures, r²SCAN+rVV10 converged them, and any other method is a single point on those. Where 17 saddles from the same search were set against experiments, mostly for small molecules on silicon and metals, r²SCAN+rVV10's energy from the gas was off by 0.38 eV on average (70% of their mean size), and too low in 16. Against seven measured activation energies of eliminations from silanes, halodisilanes and germanes in the gas, r²SCAN+rVV10 with zero-point terms was off by 0.18 eV on average (8%), and missed our mark on the changes between like reactions (0.28 eV off, or about 100% of their mean size). On those molecules ωB97M-V (7%) and CCSD(T) (5%) met our marks. The highest step of one atom's removal didn't predict the measured activation energies of eight whole etches of Si and SiO₂, and missed our mark. Three of those, all by halogens or their atoms, had a stage for which no path to a stable product was found, and the other five were off by 0.8 eV on average (about 80%). These checks, and any counts of repeated searches, are from calculations in our DFT code, another code. The quickest 26 of 28 steps that were searched afresh in both codes had the same sort of outcome, though in one a search found only a part of the path. Their r²SCAN+rVV10 barriers and other energies differed by a mean 0.018 eV (under 2%), and by at most 0.05 eV but for two reaction energies (0.13 and 0.28 eV), whose searches probably found different products. The other 2 weren't compared. RPBE has no dispersion term, so can put a state that dispersion binds, as it does a large adsorbed molecule, far too high. The methods' agreement is therefore also counted without it."}], "members": [{"member": "HF", "note": "Its own record lists a doubt.", "r²SCAN+rVV10": -1.11, "HSE06-D3(BJ)": -0.96, "rev-vdW-DF2": -0.97, "RPBE": -0.41, "ωB97M-V on a cluster": -0.98}, {"member": "H₂O", "note": "Its own record lists a doubt.", "r²SCAN+rVV10": -1.11, "HSE06-D3(BJ)": -0.95, "rev-vdW-DF2": -0.97, "RPBE": -0.3}, {"member": "none", "note": "Its own record lists a doubt.", "r²SCAN+rVV10": -0.54, "HSE06-D3(BJ)": -0.48, "rev-vdW-DF2": -0.5, "RPBE": -0.18}], "agreement": {"margin": 0.03, "all methods but RPBE and ωB97M-V on a cluster": {"on_each_member's_sign": {"agree": 3, "disagree": 0}, "on_each_pair's_order": {"agree": 2, "disagree": 0, "too_close_to_tell": 1}}, "all methods": {"on_each_member's_sign": {"agree": 3, "disagree": 0}, "on_each_pair's_order": {"agree": 2, "disagree": 0, "too_close_to_tell": 1}}, "HSE06-D3(BJ) against r²SCAN+rVV10": {"on_each_member's_sign": {"agree": 3, "disagree": 0}, "on_each_pair's_order": {"agree": 2, "disagree": 0, "too_close_to_tell": 1}, "mean_difference": 0.123, "mean_absolute_difference_as_percent_of_the_mean_size": 13.4, "mean_absolute_difference_in_changes_between_members_as_percent_of_their_mean_size": 17.5}, "rev-vdW-DF2 against r²SCAN+rVV10": {"on_each_member's_sign": {"agree": 3, "disagree": 0}, "on_each_pair's_order": {"agree": 2, "disagree": 0, "too_close_to_tell": 1}, "mean_difference": 0.107, "mean_absolute_difference_as_percent_of_the_mean_size": 11.6, "mean_absolute_difference_in_changes_between_members_as_percent_of_their_mean_size": 17.5}, "RPBE against r²SCAN+rVV10": {"on_each_member's_sign": {"agree": 3, "disagree": 0}, "on_each_pair's_order": {"agree": 2, "disagree": 0, "too_close_to_tell": 1}, "mean_difference": 0.623, "mean_absolute_difference_as_percent_of_the_mean_size": 67.8, "mean_absolute_difference_in_changes_between_members_as_percent_of_their_mean_size": 78.9}}}, {"quantity": "the reaction energy, in eV", "methods_and_checks": [{"for": ["HF"], "about": "Plane-wave PAW DFT on slabs in VASP 6.6.1, with no zero-point terms. A learned potential proposed the structures, r²SCAN+rVV10 converged them, and any other method is a single point on those. Where 17 saddles from the same search were set against experiments, mostly for small molecules on silicon and metals, r²SCAN+rVV10's energy from the gas was off by 0.38 eV on average (70% of their mean size), and too low in 16. Against seven measured activation energies of eliminations from silanes, halodisilanes and germanes in the gas, r²SCAN+rVV10 with zero-point terms was off by 0.18 eV on average (8%), and missed our mark on the changes between like reactions (0.28 eV off, or about 100% of their mean size). On those molecules ωB97M-V (7%) and CCSD(T) (5%) met our marks. The highest step of one atom's removal didn't predict the measured activation energies of eight whole etches of Si and SiO₂, and missed our mark. Three of those, all by halogens or their atoms, had a stage for which no path to a stable product was found, and the other five were off by 0.8 eV on average (about 80%). These checks, and any counts of repeated searches, are from calculations in our DFT code, another code. The quickest 26 of 28 steps that were searched afresh in both codes had the same sort of outcome, though in one a search found only a part of the path. Their r²SCAN+rVV10 barriers and other energies differed by a mean 0.018 eV (under 2%), and by at most 0.05 eV but for two reaction energies (0.13 and 0.28 eV), whose searches probably found different products. The other 2 weren't compared. RPBE has no dispersion term, so can put a state that dispersion binds, as it does a large adsorbed molecule, far too high. The methods' agreement is therefore also counted without it. A value “on a cluster” is a hybrid's on the slab, corrected to the named method on a cluster that is cut from it, and so isn't independent of that hybrid's. A relay comes back unchanged, so it can't change this energy. Any differences here only show which forms of the surface and the product each case's search found."}, {"for": ["H₂O", "none"], "about": "Plane-wave PAW DFT on slabs in VASP 6.6.1, with no zero-point terms. A learned potential proposed the structures, r²SCAN+rVV10 converged them, and any other method is a single point on those. Where 17 saddles from the same search were set against experiments, mostly for small molecules on silicon and metals, r²SCAN+rVV10's energy from the gas was off by 0.38 eV on average (70% of their mean size), and too low in 16. Against seven measured activation energies of eliminations from silanes, halodisilanes and germanes in the gas, r²SCAN+rVV10 with zero-point terms was off by 0.18 eV on average (8%), and missed our mark on the changes between like reactions (0.28 eV off, or about 100% of their mean size). On those molecules ωB97M-V (7%) and CCSD(T) (5%) met our marks. The highest step of one atom's removal didn't predict the measured activation energies of eight whole etches of Si and SiO₂, and missed our mark. Three of those, all by halogens or their atoms, had a stage for which no path to a stable product was found, and the other five were off by 0.8 eV on average (about 80%). These checks, and any counts of repeated searches, are from calculations in our DFT code, another code. The quickest 26 of 28 steps that were searched afresh in both codes had the same sort of outcome, though in one a search found only a part of the path. Their r²SCAN+rVV10 barriers and other energies differed by a mean 0.018 eV (under 2%), and by at most 0.05 eV but for two reaction energies (0.13 and 0.28 eV), whose searches probably found different products. The other 2 weren't compared. RPBE has no dispersion term, so can put a state that dispersion binds, as it does a large adsorbed molecule, far too high. The methods' agreement is therefore also counted without it. A relay comes back unchanged, so it can't change this energy. Any differences here only show which forms of the surface and the product each case's search found."}], "members": [{"member": "HF", "note": "Its own record lists a doubt. It's to the lowest product found, which is at another bond or site than the path. The path's own is +1.42 eV in r²SCAN+rVV10.", "r²SCAN+rVV10": 1.32, "HSE06-D3(BJ)": 1.54, "rev-vdW-DF2": 1.48, "RPBE": 2.23}, {"member": "H₂O", "note": "Its own record lists a doubt. It's to the lowest product found, which is at another bond or site than the path. The path's own is +1.54 eV in r²SCAN+rVV10.", "r²SCAN+rVV10": 1.32, "HSE06-D3(BJ)": 1.55, "rev-vdW-DF2": 1.48, "RPBE": 2.23}, {"member": "none", "note": "Its own record lists a doubt. It's to the lowest product found, which is at another bond or site than the path. The path's own is +1.53 eV in r²SCAN+rVV10.", "r²SCAN+rVV10": 1.33, "HSE06-D3(BJ)": 1.56, "rev-vdW-DF2": 1.5, "RPBE": 2.24}], "agreement": {"margin": 0.03, "all methods but RPBE": {"on_each_member's_sign": {"agree": 3, "disagree": 0}, "on_each_pair's_order": {"agree": 0, "disagree": 0, "too_close_to_tell": 3}}, "all methods": {"on_each_member's_sign": {"agree": 3, "disagree": 0}, "on_each_pair's_order": {"agree": 0, "disagree": 0, "too_close_to_tell": 3}}, "HSE06-D3(BJ) against r²SCAN+rVV10": {"on_each_member's_sign": {"agree": 3, "disagree": 0}, "on_each_pair's_order": {"agree": 0, "disagree": 0, "too_close_to_tell": 3}, "mean_difference": 0.227, "mean_absolute_difference_as_percent_of_the_mean_size": 17.1, "mean_absolute_difference_in_changes_between_members_as_percent_of_their_mean_size": null}, "rev-vdW-DF2 against r²SCAN+rVV10": {"on_each_member's_sign": {"agree": 3, "disagree": 0}, "on_each_pair's_order": {"agree": 0, "disagree": 0, "too_close_to_tell": 3}, "mean_difference": 0.163, "mean_absolute_difference_as_percent_of_the_mean_size": 12.3, "mean_absolute_difference_in_changes_between_members_as_percent_of_their_mean_size": null}, "RPBE against r²SCAN+rVV10": {"on_each_member's_sign": {"agree": 3, "disagree": 0}, "on_each_pair's_order": {"agree": 0, "disagree": 0, "too_close_to_tell": 3}, "mean_difference": 0.91, "mean_absolute_difference_as_percent_of_the_mean_size": 68.8, "mean_absolute_difference_in_changes_between_members_as_percent_of_their_mean_size": null}}}]}